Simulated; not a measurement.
{"formula": "Fe2Ni5Pt2", "space_group": "C2/m", "property": "magnetic ground state among collinear orders", "method": {"name": "r²SCAN", "program": "dft", "known_error": "On metals of V to Ni other than oxides and halides in our tests, it told rightly whether a magnet has a net moment or is an antiferromagnet in 82 of 96, made strong magnets' net moments 14% too large on average, and gave moments to 13 of 22 that have no magnetic order. Its competing phases and elements may have used any of our builds. Put on one zero, their energies agreed within 0.13 meV per atom in nine of ten, but about one magnetic run in fifty ended in another state."}, "notes": ["The moments are spins alone, and a site's is that within a sphere whose radius is about 0.4 of its atom's shortest bond.", "A label such as Ni1 counts that element's sites, in the structure's order.", "The values with spin–orbit coupling rest on a further run, with no atom moved and the spins started along c. All the others leave it out.", "Moments that are too large can reverse the polarisation's sign, as they do in iron.", "r²SCAN puts the magnetic metals Cr, Fe and Co too low in energy beside many of their compounds, so one that has been made can seem unstable, most of all where that element is among its competing phases.", "In our tests r²SCAN made most magnetic metals' net moments too large, a few by over half. A weak moment can be several times too large, and even a large one may not be real."], "caution": "Some of these results are doubtful; see the notes after them.", "values": {"magnetic_order": "ferromagnetic", "kind_of_order_is_decided_in_this_method": true, "net_moment_μB_per_formula_unit": 10.56, "magnetisation_T": 1.13, "site_moments_μB": {"Fe": 3.14, "Ni1": 0.85, "Ni2": 0.82, "Ni3": 0.87, "Pt": 0.32}, "spin_polarisation_at_fermi_level_percent": -61, "with_spin_orbit": {"sizes_of_spin_moments_μB": {"Fe": 3.12, "Ni": 0.82, "Pt": 0.3}, "net_spin_moment_μB_per_formula_unit": 10.35}, "without_it_on_the_same_k_points": {"sizes_of_spin_moments_μB": {"Fe": 3.12, "Ni": 0.82, "Pt": 0.31}, "net_spin_moment_μB_per_formula_unit": 10.39}, "list_of_orders": [{"order": "parallel spins", "energy_meV_per_magnetic_atom": 0}, {"order": "spins opposed in none of the Fe–Fe pairs at 2.54 Å, none at 4.40 Å and half at 5.86 Å", "energy_meV_per_magnetic_atom": 16.0}, {"order": "spins opposed in none of the Fe–Fe pairs at 2.54 Å, none at 4.40 Å and all at 5.86 Å", "energy_meV_per_magnetic_atom": 32}, {"order": "spins opposed in none of the Fe–Fe pairs at 2.54 Å, all at 4.40 Å and all at 5.86 Å", "energy_meV_per_magnetic_atom": 50}, {"order": "spins opposed in all of the Fe–Fe pairs at 2.54 Å, none at 4.40 Å and all at 5.86 Å", "energy_meV_per_magnetic_atom": 58}]}, "structure": {"cell": {"a": 13.193, "b": 2.618, "c": 6.916, "beta": 113.86}, "sites": [["Fe", "4i", 0.4867, 0, 0.6724], ["Ni", "2a", 0, 0, 0], ["Ni", "4i", 0.1427, 0, 0.6643], ["Ni", "4i", 0.3354, 0, 0.0157], ["Pt", "4i", 0.1822, 0, 0.3164]], "relaxed_in": "r²SCAN", "starting_structure": "a calculated one from the Alexandria database"}, "ground_state": {"method": "r²SCAN", "program": "dft", "energy_above_hull_meV_per_atom": 128}, "notes_on_the_results": {"notes": ["By their coarse meshes of k-points, the list's energies can be several meV off.", "The polarisation is averaged over about 0.1 eV, and is negative since it favours the minority spin.", "This is the lowest state found from 16 collinear starts. The list's distances and energies, per Fe or Ni atom, are from rougher runs with fewer k-points, on the structure relaxed from parallel spins. With the two compared states relaxed and with the full k-points, the best other state of short period (spins opposed in none of the pairs at 2.54 Å, none at 4.40 Å and all at 5.86 Å) lies 30 meV per Fe or Ni atom higher. An order that turns over less often, as with two layers up and two down, or unevenly, as with one spin in four, lies closer to parallel spins, at +16.0 meV per Fe or Ni atom in the rougher runs, but isn't counted as the best other state. The list leaves out further states, from +53 up."]}}